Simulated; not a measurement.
{"formula": "CsPo2O6", "space_group": "Fd-3m", "property": "optical response and colour of a metal", "method": {"name": "r²SCAN", "program": "dft", "known_error": "In our tests on 21 metals, its reflectance near 633 nm missed the measured one by 4 percentage points in the median, but by 19 to 28 in copper, TiN and AuAl₂, and in an earlier test by 38 in VN."}, "notes": ["The spectrum is that of independent particles, without local fields or spin–orbit coupling. The free electrons' damping isn't calculated, but taken as 0.1 eV. The transitions between bands are smeared by 0.1 eV, and their lifetimes, which would smooth peaks and dips, are left out.", "A reflectance is a flat surface's at normal incidence, and the colour is that of its mirror reflection in daylight. They and ε are means over polarisations. The film is free-standing and has that mean ε, and the sunlight is AM1.5G. The sphere is far smaller than the wavelength, and a value for a range is a mean over photon energy. The dip is the lowest clear local minimum from 390 to 750 nm, and its place is only rough.", "The remaining notes are on the crystal's structure and ground state.", "Nearly all the compounds of Po from which the hull is built are copies of like elements' compounds, so a missing competing phase is likelier than usual."], "caution": "Some of these results are doubtful; see the notes after them.", "structure": {"origin_choice": 2, "cell": {"a": 10.929}, "sites": [["Cs", "8a", 0.125, 0.125, 0.125], ["Po", "16d", 0.5, 0.5, 0.5], ["O", "48f", 0.4301, 0.125, 0.125]], "relaxed_in": "r²SCAN", "starting_structure": "a guess, made by putting other elements into another crystal's structure, with its cell estimated from like compounds, by learned potentials and a fit to DFT's volumes"}, "values": {"unscreened_plasma_energy_of_free_electrons_eV": null, "lowest_plasmon_eV": null, "interband_onset_eV": null, "reflectance_percent": {"450 nm": 16, "550 nm": 11, "633 nm": 6, "650 nm": 5}, "permittivity_at_633_nm": {"ε1": 2.5, "ε2": 0.78}, "dip_in_reflectance": {"wavelength_nm": 720, "reflectance_percent": 4}, "interband_ε2": {"0.5 eV": 16, "0.75 eV": 20, "1 eV": 8.7, "1.25 eV": 2.8, "1.5 eV": 1.3, "2 eV": 0.76, "3 eV": 2.9, "5 eV": 2.5}, "colour_CIELAB": {"L*": 39, "a*": -5, "b*": -13, "C*": 14}, "sunlight_absorbed_by_an_opaque_piece_percent": 74, "daylight_through_a_10_nm_film_percent": 87, "absorption_of_a_small_sphere_in_water_um2_per_um3": {"400 to 700 nm": 8.3, "700 to 1350 nm": 21}, "mean_interband_ε2_from_800_to_2500_nm": 9.8}, "ground_state": {"method": "r²SCAN", "program": "dft", "energy_above_hull_meV_per_atom": 31, "magnetic_order": "none"}, "notes_on_the_results": {"notes": ["In this method it is a semimetal, whose few free carriers depend on how the Fermi level is smeared. Their plasma energy comes out about 1.3 eV, which is too rough to count as a value, and the plasmon gets none either.", "Up to 8 eV, the mean ε₂ of the transitions between bands has local peaks of 20 at 0.7 eV, 3.0 at 3.1 eV and 3.0 at 5.5 eV. It is already over 1 at 0.3 eV, the lowest energy that is looked at, so no onset is given. But it falls under 1 higher up. Counting only energies below 5 eV, it stays there longest from 1.62 eV, and that stretch ends at 2.19 eV.", "Between 0.5 and 5 eV, a small sphere of it in water absorbs with its most prominent peak at 1.28 eV, where its cross-section for each volume is 48 μm² per μm³ and ε is −2.7 + 2.6i. The sphere's plasmon needs ε₁ near −3.5 and a small ε₂.", "The remaining notes are on the crystal's structure and ground state.", "The crystal's relaxation began in space group R-3m with 18 atoms in the primitive cell, and ended within 0.03 Å of the higher symmetry of space group Fd-3m.", "The ground state's bands, in r²SCAN, touch or overlap only slightly, and that functional can close a real gap."]}, "run_times": {"this_property": ["r²SCAN single point with independent-particle optics (18 atoms, 5×5×5 k-mesh, 96 empty bands, k·p interpolation between the k-points): 62 min on 4 vCPUs (Intel Xeon)."]}}